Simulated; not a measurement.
{"formula": "In2Sn2Se5", "space_group": "C2/m", "property": "band gap", "method": {"name": "HSE06, without phonons or spin–orbit coupling, but for the values that name the coupling", "program": "dft", "known_error": "In our tests on 27 semiconductors to which it gave under 1 eV, HSE06 missed the measured gap by 0.2 eV on average."}, "notes": ["HSE06's band edges were sought on its k-mesh, at points where the ground state's bands lie at or near their edges, and where its own levels pointed to a narrower gap. So a place that symmetry doesn't fix is usually taken from those bands, and is only rough.", "The change that spin–orbit coupling makes to the gap is from HSE06 made self-consistent with it.", "Coordinates of k are in the reciprocal axes of the conventional cell."], "structure": {"cell": {"a": 14.413, "b": 4.159, "c": 10.841, "beta": 122.74}, "sites": [["In", "4i", 0.2185, 0, 0.6082], ["Sn", "4i", 0.4076, 0, 0.0835], ["Se", "2a", 0, 0, 0], ["Se", "4i", 0.1993, 0, 0.8248], ["Se", "4i", 0.3865, 0, 0.5702]], "relaxed_in": "r²SCAN+rVV10", "starting_structure": "a calculated one from the Alexandria database"}, "values": {"band_gap_eV": 0.53, "gap_type": "indirect", "valence_top_at": "Γ", "conduction_bottom_at": "zone-boundary point k = (0.5, 0.5, −0.5)", "least_direct_gap_eV": 0.65, "least_direct_gap_at": "near k = (0.2, 0, 0.19)", "band_gap_with_spin_orbit_eV": 0.52, "least_direct_gap_with_spin_orbit_eV": 0.64}, "ground_state": {"method": "r²SCAN+rVV10", "program": "dft", "energy_above_hull_meV_per_atom": 116, "band_gap_eV": 0.27, "band_gap_with_spin_orbit_eV": 0.26, "magnetic_order": "none"}, "run_times": {"this_property": ["HSE06 single point with band energies, 5 runs (9 atoms): from 14 s (24 k-points, bands at 1 k-point) to 37 s (81 k-points, bands at 9 k-points) on 16 vCPUs (AMD EPYC), summing to 2.4 min.", "HSE06+SOC single point with band energies (9 atoms, 24 k-points, bands at 1 k-point): 1.7 min on 16 vCPUs (AMD EPYC).", "Together these used 65 vCPU-minutes."]}}